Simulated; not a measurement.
{"step": "HCHO* → HCO* + H*", "face": "RhAl(110)", "about": "Part of a network of reactions for the thermal atomic layer deposition of RhAl on itself. The slab was cut from the crystal at rev-vdW-DF2's lattice (a = 2.990 Å), and is 6.4 Å thick, with its lowest 50% of atoms held and Al and Rh outermost. In rev-vdW-DF2 it had the lowest surface energy of 8 endings of 5 low-index faces that aren't polar, each in its smallest cell, at chemical potentials midway between those of the film's equilibria with its two neighbouring solids. In rev-vdW-DF2's tests of this slab with Cl, CO and an adatom, a finer k-mesh than the energies' moved an energy of adsorption by up to 0.04 eV (2.3%), a wider cell (where the site was the same) by 0.009 eV (0.5%), and more held layers by 0.06 eV (3.7%), where the percentages are of those energies' mean size.", "method": "Plane-wave PAW DFT in our DFT code. rev-vdW-DF2 made the structures and vibrations, from starts that learned potentials proposed, and r²SCAN+rVV10, optB88-vdW and RPBE are single points on those structures. optB88-vdW is close kin to rev-vdW-DF2, so their agreement shows little, and RPBE has no dispersion, so it binds large fragments too weakly. A star marks what is adsorbed. Each fragment is alone in its cell on a clean face, where a film that grows is crowded and rough. Energies are electronic, with no zero-point energy unless they say so. The slab is Al32Rh32, with its lowest 32 atoms held, in a cell of 1.01 nm² by 22.5 Å, with a dipole correction. Its k-mesh is 2×2 shifted for structures and 3×3 for energies, which are extrapolated from a Gaussian smearing of 0.2 eV. Each energy had a search for lower electronic states. rev-vdW-DF2's also tested for a magnet, and the other methods have spin only where it found one. Wavenumbers are with the slab held still, so by the reduced mass the stretch of a bond to one of its atoms is too low, by up to about half where that atom is much the lighter. Reactants and products are each at their lowest found, and apart, from runs that aren't among those timed here. Free molecules and solids were relaxed in rev-vdW-DF2 too, in cells and meshes of their own, and each method has one cutoff for them and the slab. Atoms count as bonded within 1.22 times the sum of their covalent radii plus 0.1 Å, and hollows of different stacking aren't told apart.", "search": "The learned potential PET-MAD began 18 scans and 40 guesses with the bonds half made, and refined the lowest, which it also tried at 24 other places. Another learned potential climbed from 32 copies of the lowest tops. DFT tried 3 of the lowest paths, and a lower one may exist. Moves between sites and conformers are taken to be faster than the step. One calculator jumped between all these structures, which is the likely cause of any warning on its trajectory's energy.", "known_errors": ["Against 15 barriers of small molecules on Ru, Rh, Ir and NiAl, derived from measurements (three are those of functionals that match molecular beams, one of them RPBE), the mean absolute error was 0.41 eV (46% of the mean size) in rev-vdW-DF2, 0.50 (55%) in r²SCAN+rVV10, 0.35 (39%) in optB88-vdW and 0.16 (18%) in RPBE. On average rev-vdW-DF2 put the 7 from the gas 0.56 eV (77%) too low, the 5 splittings on the surface 0.29 eV (31%) too low and the 3 recombinations 0.28 eV (22%) too high. In rev-vdW-DF2, 29 differences between them of over 0.2 eV (0.87 on average) were 58% off, and 86% had the right sign. So rev-vdW-DF2 missed our pass mark (0.2 eV and 25%, with differences under 50% off and 85% right in sign). RPBE met it. Trends between faces are barely tested. No measured case had a halogen, a precursor or a large ligand, or was on Mo or a silicide.", "A random 162 steps were searched again on PET-MAD alone, about three times as hard and from another seed. In rev-vdW-DF2 its top was over 0.1 eV lower (about 14% of a typical barrier) in 24, and that much higher in 11. Only 10 of the lower ones were converged saddles that lead to the products, and those were at most 0.5 eV lower.", "As a test of the program alone, VASP made r²SCAN+rVV10 single points on the same structures for 1099 steps of smaller fragments without spin. Its barriers differed from our DFT code's by a mean 0.004 eV (0.6% of their mean size), and by at most 0.03."], "outcome": "The top is a saddle that was converged on DFT's forces, with a negative curvature along its mode. DFT relaxations from its two sides gave the structures before and after it. Those could stop at 0.05 eV/Å, so either may be a shelf and no true minimum.", "top_above_the_reactants_eV": {"rev-vdW-DF2": 0.43, "r²SCAN+rVV10": 0.45, "optB88-vdW": 0.51, "RPBE": 0.41, "range": "0.10 eV, 22% of their mean size (0.08 eV without RPBE)"}, "top_above_the_free_molecule_eV": {"rev-vdW-DF2": -0.8, "r²SCAN+rVV10": -0.96, "optB88-vdW": -0.73, "RPBE": -0.06, "range": "0.90 eV, 141% of their mean size (0.23 eV without RPBE)", "signs": "agree"}, "reaction_energy_eV": {"rev-vdW-DF2": -0.23, "r²SCAN+rVV10": -0.28, "optB88-vdW": -0.16, "RPBE": -0.32, "range": "0.16 eV, 65% of their mean size (0.12 eV without RPBE)", "signs": "agree"}, "rates": {"about": "By transition-state theory, at kT/h over the highest in free energy of the top and the two sides, with no tunnelling, diffusion or count of equivalent paths. Where two fragments meet, a constant is per site, and is to be multiplied by both coverages. The adsorbate's atoms vibrate harmonically on a rigid slab, with imaginary modes and those under 50 cm⁻¹ raised to that, which understates the entropy of what is loosely bound.", "°C": [200, 300, 400], "forward": {"rev-vdW-DF2_zero_point_change_to_the_top_eV": -0.16, "rev-vdW-DF2_prefactor_over_the_top_at_300_°C_per_s": "1.2e+13", "log10_rate_constant_per_s": {"rev-vdW-DF2": [10.0, 10.6, 11.1], "r²SCAN+rVV10": [9.8, 10.5, 10.9], "optB88-vdW": [9.2, 10.0, 10.5], "RPBE": [10.3, 10.9, 11.3], "range": [1.1, 0.9, 0.8], "range_without_RPBE": [0.8, 0.6, 0.6]}}, "backward": {"rev-vdW-DF2_zero_point_change_to_the_top_eV": 0.0, "rev-vdW-DF2_prefactor_over_the_top_at_300_°C_per_s": "7.6e+12", "log10_rate_constant_per_s": {"rev-vdW-DF2": [5.8, 7.1, 8.0], "r²SCAN+rVV10": [5.1, 6.5, 7.5], "optB88-vdW": [5.7, 7.0, 7.9], "RPBE": [5.1, 6.5, 7.4], "range": [0.7, 0.6, 0.6], "range_without_RPBE": [0.7, 0.6, 0.5]}}, "from_the_gas": {"about": "Of an ideal gas that is trapped at every collision, and then either leaves or takes this step, on 15 sites a nm².", "collisions_per_site_and_s_at_10_Pa": [15000.0, 13000.0, 12000.0], "log10_chance_per_collision": {"rev-vdW-DF2": [0.0, 0.0, 0.0], "r²SCAN+rVV10": [0.0, 0.0, 0.0], "optB88-vdW": [0.0, 0.0, 0.0], "RPBE": [-2.9, -3.0, -3.1], "range": [2.9, 3.0, 3.1], "range_without_RPBE": [0.0, 0.0, 0.0]}}}, "in_rev-vdW-DF2": {"apart": {"HCHO*": "C to 1 Rh; O to 1 Al and 1 Rh", "HCO*": "C to 1 Al and 1 Rh; O to 1 Al", "H*": "H to 1 Al and 2 Rh"}, "along_the_path": {"before": {"eV_against_the_top_on_the_structures_mesh": -0.1, "parting_C1–H2_Å": 1.2, "bonded": "C to 1 Al and 2 Rh; H to 1 Rh; O to 1 Al"}, "top": {"eV_against_the_top_on_the_structures_mesh": 0.0, "parting_C1–H2_Å": 1.55, "bonded": "C to 1 Al and 2 Rh; H to 1 Rh; O to 1 Al"}, "after": {"eV_against_the_top_on_the_structures_mesh": -0.47, "parting_C1–H2_Å": 3.19, "bonded": "C to 1 Al and 2 Rh; H to 2 Rh; O to 1 Al"}}, "at_the_top": {"bonds_to_the_slab_Å": {"C1–Rh(s)": [2.15, 2.3], "C1–Al(s)": [2.38], "H2–Rh(s)": [1.65], "O4–Al(s)": [1.84]}, "own_bonds_Å": {"C1–H3": 1.1, "C1–O4": 1.33}, "bader_charge_e": -0.83, "bader_charges_e": {"C1": 0.41, "H2": -0.05, "H3": 0.07, "O4": -1.25}, "work_function_eV": {"clean": 5.05, "with_it": 5.06}, "d_band_centre_of_the_bonded_atoms_when_clean_eV": -1.61, "largest_move_of_a_slab_atom_Å": 0.27, "wavenumbers_cm-1": "670i 140 183 271 404 512 618 919 1138 1238 1791 2930", "structure_Å": "C1 0.00 0.00 1.57; H2 0.51 1.47 1.59; H3 -0.67 0.21 2.42; O4 1.06 -0.75 1.88; Al(s) 1.62 -1.03 0.16; Rh(s) 0.49 1.55 -0.06; Rh(s) -1.14 -0.77 -0.08"}}, "notes": ["No barrier was sought between the gas and its adsorbed state."], "run_times": ["a search for a fragment's poses with the learned potential PET-MAD (68 atoms): 84 s on 16 vCPUs (AMD EPYC).", "a search for a step's saddles with the learned potential PET-MAD (68 atoms): 235 s on 16 vCPUs (AMD EPYC).", "rev-vdW-DF2 search for a saddle and its ends in our DFT code, with the learned potential PET-MAD choosing the steps (68 atoms): 468 s on 16 vCPUs (AMD EPYC).", "rev-vdW-DF2 relaxation of a slab in our DFT code (64 atoms): 21 s on 16 vCPUs (AMD EPYC).", "rev-vdW-DF2 single point on a slab in our DFT code, with a search for lower electronic states, 3 runs (64 to 68 atoms): 12 to 158 s each on 16 vCPUs (AMD EPYC).", "r²SCAN+rVV10 single point on a slab in our DFT code, with a search for lower electronic states, 2 runs (64 to 68 atoms): 55 to 80 s each on 16 vCPUs (AMD EPYC).", "optB88-vdW single point on a slab in our DFT code, with a search for lower electronic states, 2 runs (64 to 68 atoms): 19 to 29 s each on 16 vCPUs (AMD EPYC).", "RPBE single point on a slab in our DFT code, with a search for lower electronic states, 2 runs (64 to 68 atoms): 16 to 56 s each on 16 vCPUs (AMD EPYC, Intel Xeon).", "searches for saddles and their ends with a learned potential, and not DFT (68 atoms): 7 s on one shared H100.", "rev-vdW-DF2 force constants of an adsorbate by finite differences in our DFT code (68 atoms): 264 s on 16 vCPUs (Intel Xeon)."]}